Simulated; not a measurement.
{"formula": "Li2ZnF4", "space_group": "C2/m", "property": "orbital make-up of the electronic states", "method": {"name": "r²SCAN, with Löwdin's projections of the states", "program": "our DFT code", "known_error": "In our tests on 61 crystals, our DFT code and VASP agreed within 0.05 eV on a centre and 1 point on a share nine times in ten, but another choice of orbitals often changes a share by 10 to 60% of itself, and typically moves a centre by 0.1 eV, or by 0.3 for an early metal's d and 0.7 for a metal's p."}, "notes": ["Our DFT code projects the states on free atoms' orbitals, made orthogonal by Löwdin's method, and our own script averages over energy, so counts and shares are approximate.", "A shell's centre is the mean energy of the middle 80% of its filled states, over all its element's atoms, and its marks are the means around their 10% and 90% points. Its count includes its share of the bonds, so a formally empty shell has one too.", "What a shell has below the lowest energy that is counted, as in the 2s bands of N, O and F, is left out, so its count can be short.", "In our tests against measurement (in arXiv:1505.05245 and arXiv:2007.11150), r²SCAN put the d states of Zn and Cd 1.6 to 3.2 eV too high.", "Energies are from the valence-band top, and states are counted down to −12 eV, or −17 for Zn 3d. A shell may have gaps between its marks, so its centre is a mean and needn't be a level. Weight in a distant band can pull a mark far out, and the centre too.", "The shares of the highest filled and the lowest empty state are means over any states that are degenerate with them. Those within 0.3 eV can differ, since a flatter band nearby can outweigh that state.", "The remaining notes are on the crystal's structure and ground state.", "The gap of a halide in r²SCAN is typically 25 to 35% too narrow, by our tests."], "caution": "Some of these results are doubtful; see the notes after them.", "structure": {"cell": {"a": 10.639, "b": 3.148, "c": 4.928, "beta": 106.27}, "sites": [["Li", "4i", 0.3456, 0, 0.4589], ["Zn", "2a", 0, 0, 0], ["F", "4i", 0.157, 0, 0.338], ["F", "4i", 0.4336, 0, 0.1902]], "relaxed_in": "r²SCAN", "starting_structure": "a calculated one from the Alexandria database"}, "values": {"filled_shells": {"Zn 3d": {"electrons_per_atom": 10.0, "centre_eV": -2.6, "lower_mark_eV": -4.1, "upper_mark_eV": -0.4}, "F 2p": {"electrons_per_atom": 5.8, "centre_eV": -2.3, "lower_mark_eV": -4.1, "upper_mark_eV": -0.8}}, "shares_within_0.3_eV_of_the_valence_band_top_percent": {"F 2p": 59, "Zn 3d": 40, "the rest": 1}, "shares_within_0.3_eV_of_the_conduction_band_bottom_percent": {"F 2p": 5, "the rest": 94}, "shares_of_the_highest_filled_state_percent": {"F 2p": 61, "Zn 3d": 38, "the rest": 1}, "shares_of_the_lowest_empty_state_percent": {"F 2p": 4, "the rest": 96}}, "ground_state": {"method": "r²SCAN", "program": "our DFT code", "energy_above_hull_meV_per_atom": 26, "magnetic_order": "none"}, "notes_on_the_results": {"notes": ["The rest of the states lies in shells that aren't named, such as most elements' outer s, or in no orbital, as between the atoms. At the conduction-band bottom it is so large that the named shells are a poor description. Most metals' empty p shells aren't projected on, so their neighbours' counts and shares take in part of that weight.", "The remaining notes are on the crystal's structure and ground state.", "Learned potentials relaxed some other structures of this formula and put them higher, and DFT didn't calculate them, so one may still be lower."]}, "run_times": {"this_property": ["Our DFT code, r²SCAN single point with density of states (7 atoms, 384 k-points, 3,888-point k-mesh for the density of states): 17 s on 16 vCPUs (Intel Xeon)."]}}